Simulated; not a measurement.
{"material": "monolayer GaSe on Ru(0001)", "family": "contacts to monolayer semiconductors", "design": {"channel": "GaSe", "contact": "Ru", "face": null}, "system": "monolayer GaSe on Ru(0001)", "channel": "GaSe", "contact": "Ru", "contact_structure": "hcp", "contact_face": "(0001)", "method": "One unstrained sheet on a slab of the contact, relaxed in r²SCAN+rVV10 by our DFT code, with 0.1 eV of Gaussian smearing, from a structure that the learned potential PET-MAD had chosen and relaxed. The free sheet's HSE06 band edges, with spin–orbit shifts from r²SCAN in VASP, are placed by the electrostatic potential at the sheet's innermost atoms. The values are the cells' weighted mean.", "check_against_measurements": {"summary": "Against published spectra of 18 monolayers on clean conductors (such as those of Bruix et al.), hole barriers were 0.20 eV off (root mean square, and 0.64 at worst), and the change from one channel to another 0.13 eV off, while three monolayer transistors' electron barriers (Xing et al. and Liu et al.) were 0.16 to 0.63 eV under the calculated ones. The change from one contact to another is much less sure: in those spectra it was 0.23 eV off, no better than predicting no change (0.20), and in devices, mostly of thicker flakes that were calculated as one sheet, it was 0.34 eV off against 0.42, a gain that rests on one laboratory's series, with only 5 of 14 large calculated changes measured at half their size or more. One more measured contact gave no result, as its relaxation didn't settle. A later comparison, with one spectrum each of MoSSe, WSSe, PtTe₂, phosphorene, arsenene and PbI₂ (such as that of Sakano et al.), was worse: their hole barriers were 0.38 eV off (0.73 for phosphorene), and a change of channel 0.41 eV, against 0.73 for predicting none. Beyond those, only the dichalcogenides of Mo and W, PtSe₂, InSe and GaSe were compared. The other properties, the metallic compounds and most of the other contacts weren't.", "properties": {"electron barrier": {"bar": "missed, with an error of 0.23 eV in a change of contact in spectra, against 0.20 for predicting no change, though it met the bar in devices and, over all the spectra, for a change of channel", "least_change_taken_as_resolved": "0.45 eV"}, "hole barrier": {"bar": "missed, with an error of 0.23 eV in a change of contact in spectra, against 0.20 for predicting no change, though it met the bar in devices and, over all the spectra, for a change of channel", "least_change_taken_as_resolved": "0.45 eV"}}, "failed": {"a barrier's change between two contacts, against spectra": "an error in a change of 0.23 eV, against a bar of 0.40 and 0.20 for predicting no change, though it beat that against devices"}}, "limits": "This is an ideal, clean and static contact to an undoped sheet, unlike a metal that is evaporated straight onto one. The free sheet's edges are moved rigidly, which leaves out the contact's screening of the gap and the mixing of their states. Barriers read from transistors can be far lower. Only pure Fe, Co and Ni have spin, and no charge density wave is looked for, though a contact's free top layer can relax into one. The sheet can shift one thin slab's work function by up to about 0.3 eV.", "caution": "Some of these results are doubtful; see the notes after them.", "definitions": "The electron barrier is the sheet's conduction edge less the Fermi level, and the hole barrier the Fermi level less its valence edge. The spacing is between the two facing planes of atoms. The work of separation parts the two without letting either relax.", "free_sheet": {"structure": "GaSe type", "lattice_A": [3.75, 3.75], "ionisation_energy_eV": 6.312, "electron_affinity_eV": 3.324}, "values": {"electron_barrier_eV": 0.904, "hole_barrier_eV": 2.084, "work_function_of_slab_underside_eV": 5.069, "vacuum_level_change_on_adding_sheet_eV": -0.818, "rigid_work_of_separation_J_per_m2": 1.176, "spacing_between_outer_planes_A": 2.351}, "cells": [{"contact_thickness": "5 planes", "contact_strains": [0.0206, 0.0206], "area_A2": 85.26, "weight": 0.5, "values": {"electron_barrier_eV": 0.913, "hole_barrier_eV": 2.075, "work_function_of_slab_underside_eV": 5.036, "vacuum_level_change_on_adding_sheet_eV": -0.777, "rigid_work_of_separation_J_per_m2": 1.189, "spacing_between_outer_planes_A": 2.343}, "largest_force_eV_per_A": 0.015, "structure_from_learned_potential": {"cell_A": [[-1.875, 9.743, 0.0], [-7.5, -6.496, 0.0], [0.0, 0.0, 29.615]], "symbols": ["Ga", "Ga", "Se", "Se", "Ga", "Ga", "Se", "Se", "Ga", "Ga", "Se", "Se", "Ga", "Ga", "Se", "Se", "Ga", "Ga", "Se", "Se", "Ga", "Ga", "Se", "Se", "Ga", "Ga", "Se", "Se", "Ru", "Ru", "Ru", "Ru", "Ru", "Ru", "Ru", "Ru", "Ru", "Ru", "Ru", "Ru", "Ru", "Ru", "Ru", "Ru", "Ru", "Ru", "Ru", "Ru", "Ru", "Ru", "Ru", "Ru", "Ru", "Ru", "Ru", "Ru", "Ru", "Ru", "Ru", "Ru", "Ru", "Ru", "Ru", "Ru", "Ru", "Ru", "Ru", "Ru", "Ru", "Ru", "Ru", "Ru", "Ru", "Ru", "Ru", "Ru", "Ru", "Ru", "Ru", "Ru", "Ru", "Ru", "Ru", "Ru", "Ru", "Ru", "Ru", "Ru", "Ru", "Ru", "Ru", "Ru", "Ru"], "positions_A": [[-7.634, 4.965, 21.401], [-7.629, 4.982, 18.906], [-7.633, 7.105, 22.614], [-7.636, 7.095, 17.497], [-9.493, 8.173, 21.408], [-9.47, 8.14, 18.913], [-9.478, 10.338, 22.6], [-9.569, 10.361, 17.828], [-5.779, 8.178, 21.406], [-5.81, 8.156, 18.912], [-5.756, 10.353, 22.57], [-5.78, 10.31, 17.647], [-7.625, 11.436, 21.39], [-7.627, 11.467, 18.896], [-7.641, 13.597, 22.567], [-7.649, 13.631, 17.644], [-2.01, 8.188, 21.521], [-2.011, 8.176, 19.101], [-2.008, 10.388, 22.602], [-2.003, 10.28, 17.827], [-3.888, 11.446, 21.401], [-3.926, 11.412, 18.91], [-3.884, 13.607, 22.581], [-3.85, 13.587, 17.651], [-5.762, 14.678, 21.405], [-5.728, 14.645, 18.915], [-5.787, 16.835, 22.609], [-5.713, 16.874, 17.829], [-0.006, 0.033, 15.379], [-1.156, 2.516, 15.341], [-2.755, 0.252, 15.346], [-4.332, -2.011, 15.33], [-5.918, -4.235, 15.329], [-2.298, 4.981, 15.348], [-3.892, 2.748, 15.304], [-5.461, 0.494, 15.342], [-7.051, -1.751, 15.33], [-3.482, 7.472, 15.38], [-5.061, 5.233, 15.344], [-6.624, 3.011, 15.346], [-8.186, 0.743, 15.38], [-1.442, -0.666, 13.31], [-2.596, 1.832, 13.31], [-4.183, -0.416, 13.31], [-5.77, -2.665, 13.31], [-7.356, -4.913, 13.31], [-3.75, 4.33, 13.31], [-5.337, 2.082, 13.31], [-6.924, -0.167, 13.31], [-1.01, 4.081, 13.31], [-4.904, 6.829, 13.31], [-6.491, 4.58, 13.31], [-8.077, 2.332, 13.31], [-2.164, 6.579, 13.31], [0.0, 0.0, 11.171], [-1.154, 2.498, 11.171], [-2.741, 0.25, 11.171], [-4.327, -1.999, 11.171], [-5.914, -4.247, 11.171], [-2.308, 4.997, 11.171], [-3.894, 2.748, 11.171], [-5.481, 0.5, 11.171], [-7.068, -1.749, 11.171], [-3.462, 7.495, 11.171], [-5.048, 5.246, 11.171], [-6.635, 2.998, 11.171], [-8.222, 0.75, 11.171], [-1.442, -0.666, 9.036], [-2.596, 1.832, 9.036], [-4.183, -0.416, 9.036], [-5.77, -2.665, 9.036], [-7.356, -4.913, 9.036], [-3.75, 4.33, 9.036], [-5.337, 2.082, 9.036], [-6.924, -0.167, 9.036], [-1.01, 4.081, 9.036], [-4.904, 6.829, 9.036], [-6.491, 4.58, 9.036], [-8.077, 2.332, 9.036], [-2.164, 6.579, 9.036], [0.0, 0.0, 7.0], [-1.154, 2.498, 7.0], [-2.741, 0.25, 7.0], [-4.327, -1.999, 7.0], [-5.914, -4.247, 7.0], [-2.308, 4.997, 7.0], [-3.894, 2.748, 7.0], [-5.481, 0.5, 7.0], [-7.068, -1.749, 7.0], [-3.462, 7.495, 7.0], [-5.048, 5.246, 7.0], [-6.635, 2.998, 7.0], [-8.222, 0.75, 7.0]]}, "structure_after_dft": {"cell_A": [[-1.875, 9.743, 0.0], [-7.5, -6.496, 0.0], [0.0, 0.0, 29.615]], "symbols": ["Ga", "Ga", "Se", "Se", "Ga", "Ga", "Se", "Se", "Ga", "Ga", "Se", "Se", "Ga", "Ga", "Se", "Se", "Ga", "Ga", "Se", "Se", "Ga", "Ga", "Se", "Se", "Ga", "Ga", "Se", "Se", "Ru", "Ru", "Ru", "Ru", "Ru", "Ru", "Ru", "Ru", "Ru", "Ru", "Ru", "Ru", "Ru", "Ru", "Ru", "Ru", "Ru", "Ru", "Ru", "Ru", "Ru", "Ru", "Ru", "Ru", "Ru", "Ru", "Ru", "Ru", "Ru", "Ru", "Ru", "Ru", "Ru", "Ru", "Ru", "Ru", "Ru", "Ru", "Ru", "Ru", "Ru", "Ru", "Ru", "Ru", "Ru", "Ru", "Ru", "Ru", "Ru", "Ru", "Ru", "Ru", "Ru", "Ru", "Ru", "Ru", "Ru", "Ru", "Ru", "Ru", "Ru", "Ru", "Ru", "Ru", "Ru"], "positions_A": [[-7.637, 4.939, 21.357], [-7.587, 4.968, 18.898], [-7.633, 7.1, 22.526], [-7.635, 7.096, 17.5], [-9.504, 8.185, 21.363], [-9.497, 8.126, 18.905], [-9.484, 10.33, 22.577], [-9.567, 10.357, 17.807], [-5.757, 8.179, 21.362], [-5.815, 8.202, 18.903], [-5.752, 10.349, 22.524], [-5.791, 10.335, 17.576], [-7.636, 11.42, 21.372], [-7.637, 11.487, 18.902], [-7.638, 13.592, 22.524], [-7.626, 13.628, 17.572], [-2.009, 8.182, 21.494], [-2.01, 8.179, 19.085], [-2.004, 10.379, 22.572], [-1.992, 10.288, 17.806], [-3.874, 11.436, 21.371], [-3.933, 11.396, 18.902], [-3.884, 13.601, 22.527], [-3.858, 13.576, 17.587], [-5.766, 14.686, 21.376], [-5.71, 14.651, 18.91], [-5.785, 16.833, 22.58], [-5.722, 16.883, 17.811], [0.002, 0.045, 15.346], [-1.136, 2.515, 15.318], [-2.751, 0.238, 15.316], [-4.343, -2.014, 15.318], [-5.92, -4.226, 15.318], [-2.29, 4.992, 15.317], [-3.894, 2.748, 15.306], [-5.476, 0.479, 15.318], [-7.048, -1.756, 15.318], [-3.499, 7.474, 15.346], [-5.07, 5.253, 15.318], [-6.642, 3.014, 15.316], [-8.183, 0.728, 15.346], [-1.442, -0.666, 13.3], [-2.596, 1.832, 13.3], [-4.183, -0.416, 13.3], [-5.77, -2.665, 13.3], [-7.356, -4.913, 13.3], [-3.75, 4.33, 13.3], [-5.337, 2.082, 13.3], [-6.924, -0.167, 13.3], [-1.01, 4.081, 13.3], [-4.904, 6.829, 13.3], [-6.491, 4.58, 13.3], [-8.077, 2.332, 13.3], [-2.164, 6.579, 13.3], [0.0, 0.0, 11.177], [-1.154, 2.498, 11.177], [-2.741, 0.25, 11.177], [-4.327, -1.999, 11.177], [-5.914, -4.247, 11.177], [-2.308, 4.997, 11.177], [-3.894, 2.748, 11.177], [-5.481, 0.5, 11.177], [-7.068, -1.749, 11.177], [-3.462, 7.495, 11.177], [-5.048, 5.246, 11.177], [-6.635, 2.998, 11.177], [-8.222, 0.75, 11.177], [-1.442, -0.666, 9.053], [-2.596, 1.832, 9.053], [-4.183, -0.416, 9.053], [-5.77, -2.665, 9.053], [-7.356, -4.913, 9.053], [-3.75, 4.33, 9.053], [-5.337, 2.082, 9.053], [-6.924, -0.167, 9.053], [-1.01, 4.081, 9.053], [-4.904, 6.829, 9.053], [-6.491, 4.58, 9.053], [-8.077, 2.332, 9.053], [-2.164, 6.579, 9.053], [0.0, 0.0, 7.04], [-1.154, 2.498, 7.04], [-2.741, 0.25, 7.04], [-4.327, -1.999, 7.04], [-5.914, -4.247, 7.04], [-2.308, 4.997, 7.04], [-3.894, 2.748, 7.04], [-5.481, 0.5, 7.04], [-7.068, -1.749, 7.04], [-3.462, 7.495, 7.04], [-5.048, 5.246, 7.04], [-6.635, 2.998, 7.04], [-8.222, 0.75, 7.04]]}}, {"contact_thickness": "6 planes", "contact_strains": [0.0206, 0.0206], "area_A2": 85.26, "weight": 0.5, "values": {"electron_barrier_eV": 0.895, "hole_barrier_eV": 2.093, "work_function_of_slab_underside_eV": 5.103, "vacuum_level_change_on_adding_sheet_eV": -0.86, "rigid_work_of_separation_J_per_m2": 1.162, "spacing_between_outer_planes_A": 2.36}, "largest_force_eV_per_A": 0.015, "structure_from_learned_potential": {"cell_A": [[-1.875, 9.743, 0.0], [-7.5, -6.496, 0.0], [0.0, 0.0, 31.734]], "symbols": ["Ga", "Ga", "Se", "Se", "Ga", "Ga", "Se", "Se", "Ga", "Ga", "Se", "Se", "Ga", "Ga", "Se", "Se", "Ga", "Ga", "Se", "Se", "Ga", "Ga", "Se", "Se", "Ga", "Ga", "Se", "Se", "Ru", "Ru", "Ru", "Ru", "Ru", "Ru", "Ru", "Ru", "Ru", "Ru", "Ru", "Ru", "Ru", "Ru", "Ru", "Ru", "Ru", "Ru", "Ru", "Ru", "Ru", "Ru", "Ru", "Ru", "Ru", "Ru", "Ru", "Ru", "Ru", "Ru", "Ru", "Ru", "Ru", "Ru", "Ru", "Ru", "Ru", "Ru", "Ru", "Ru", "Ru", "Ru", "Ru", "Ru", "Ru", "Ru", "Ru", "Ru", "Ru", "Ru", "Ru", "Ru", "Ru", "Ru", "Ru", "Ru", "Ru", "Ru", "Ru", "Ru", "Ru", "Ru", "Ru", "Ru", "Ru", "Ru", "Ru", "Ru", "Ru", "Ru", "Ru", "Ru", "Ru", "Ru", "Ru", "Ru", "Ru", "Ru"], "positions_A": [[-12.385, -1.777, 23.519], [-12.382, -1.767, 21.023], [-12.388, 0.363, 24.732], [-12.392, 0.347, 19.616], [-14.247, 1.429, 23.524], [-14.226, 1.394, 21.029], [-14.237, 3.592, 24.721], [-14.324, 3.615, 19.945], [-10.534, 1.435, 23.524], [-10.566, 1.408, 21.03], [-10.512, 3.611, 24.682], [-10.536, 3.564, 19.77], [-12.387, 4.692, 23.511], [-12.384, 4.719, 21.019], [-12.393, 6.855, 24.685], [-12.403, 6.88, 19.762], [-6.768, 1.443, 23.639], [-6.768, 1.429, 21.218], [-6.761, 3.645, 24.719], [-6.76, 3.534, 19.946], [-8.64, 4.705, 23.518], [-8.682, 4.668, 21.028], [-8.638, 6.864, 24.698], [-8.607, 6.842, 19.768], [-10.515, 7.94, 23.525], [-10.485, 7.897, 21.034], [-10.545, 10.094, 24.734], [-10.471, 10.125, 19.947], [-0.015, 0.002, 17.464], [-1.152, 2.498, 17.421], [-2.721, 0.244, 17.459], [-4.31, -2.0, 17.447], [-5.915, -4.23, 17.458], [-2.32, 4.984, 17.461], [-3.883, 2.761, 17.463], [-5.445, 0.494, 17.497], [-7.057, -1.764, 17.464], [-3.467, 7.483, 17.447], [-5.052, 5.259, 17.446], [-6.641, 3.031, 17.497], [-8.242, 0.726, 17.498], [-1.442, -0.666, 15.428], [-2.596, 1.832, 15.428], [-4.183, -0.416, 15.428], [-5.77, -2.665, 15.428], [-7.356, -4.913, 15.428], [-3.75, 4.33, 15.428], [-5.337, 2.082, 15.428], [-6.924, -0.167, 15.428], [-1.01, 4.081, 15.428], [-4.904, 6.829, 15.428], [-6.491, 4.58, 15.428], [-8.077, 2.332, 15.428], [-2.164, 6.579, 15.428], [0.0, 0.0, 13.279], [-1.154, 2.498, 13.279], [-2.741, 0.25, 13.279], [-4.327, -1.999, 13.279], [-5.914, -4.247, 13.279], [-2.308, 4.997, 13.279], [-3.894, 2.748, 13.279], [-5.481, 0.5, 13.279], [-7.068, -1.749, 13.279], [-3.462, 7.495, 13.279], [-5.048, 5.246, 13.279], [-6.635, 2.998, 13.279], [-8.222, 0.75, 13.279], [-1.442, -0.666, 11.178], [-2.596, 1.832, 11.178], [-4.183, -0.416, 11.178], [-5.77, -2.665, 11.178], [-7.356, -4.913, 11.178], [-3.75, 4.33, 11.178], [-5.337, 2.082, 11.178], [-6.924, -0.167, 11.178], [-1.01, 4.081, 11.178], [-4.904, 6.829, 11.178], [-6.491, 4.58, 11.178], [-8.077, 2.332, 11.178], [-2.164, 6.579, 11.178], [0.0, 0.0, 9.035], [-1.154, 2.498, 9.035], [-2.741, 0.25, 9.035], [-4.327, -1.999, 9.035], [-5.914, -4.247, 9.035], [-2.308, 4.997, 9.035], [-3.894, 2.748, 9.035], [-5.481, 0.5, 9.035], [-7.068, -1.749, 9.035], [-3.462, 7.495, 9.035], [-5.048, 5.246, 9.035], [-6.635, 2.998, 9.035], [-8.222, 0.75, 9.035], [-1.442, -0.666, 7.0], [-2.596, 1.832, 7.0], [-4.183, -0.416, 7.0], [-5.77, -2.665, 7.0], [-7.356, -4.913, 7.0], [-3.75, 4.33, 7.0], [-5.337, 2.082, 7.0], [-6.924, -0.167, 7.0], [-1.01, 4.081, 7.0], [-4.904, 6.829, 7.0], [-6.491, 4.58, 7.0], [-8.077, 2.332, 7.0], [-2.164, 6.579, 7.0]]}, "structure_after_dft": {"cell_A": [[-1.875, 9.743, 0.0], [-7.5, -6.496, 0.0], [0.0, 0.0, 31.734]], "symbols": ["Ga", "Ga", "Se", "Se", "Ga", "Ga", "Se", "Se", "Ga", "Ga", "Se", "Se", "Ga", "Ga", "Se", "Se", "Ga", "Ga", "Se", "Se", "Ga", "Ga", "Se", "Se", "Ga", "Ga", "Se", "Se", "Ru", "Ru", "Ru", "Ru", "Ru", "Ru", "Ru", "Ru", "Ru", "Ru", "Ru", "Ru", "Ru", "Ru", "Ru", "Ru", "Ru", "Ru", "Ru", "Ru", "Ru", "Ru", "Ru", "Ru", "Ru", "Ru", "Ru", "Ru", "Ru", "Ru", "Ru", "Ru", "Ru", "Ru", "Ru", "Ru", "Ru", "Ru", "Ru", "Ru", "Ru", "Ru", "Ru", "Ru", "Ru", "Ru", "Ru", "Ru", "Ru", "Ru", "Ru", "Ru", "Ru", "Ru", "Ru", "Ru", "Ru", "Ru", "Ru", "Ru", "Ru", "Ru", "Ru", "Ru", "Ru", "Ru", "Ru", "Ru", "Ru", "Ru", "Ru", "Ru", "Ru", "Ru", "Ru", "Ru", "Ru", "Ru"], "positions_A": [[-12.388, -1.807, 23.473], [-12.343, -1.778, 21.015], [-12.388, 0.355, 24.64], [-12.391, 0.354, 19.628], [-14.264, 1.438, 23.479], [-14.255, 1.385, 21.023], [-14.242, 3.586, 24.687], [-14.317, 3.613, 19.914], [-10.513, 1.44, 23.48], [-10.568, 1.459, 21.023], [-10.51, 3.606, 24.649], [-10.538, 3.595, 19.704], [-12.39, 4.68, 23.492], [-12.391, 4.738, 21.025], [-12.392, 6.849, 24.647], [-12.382, 6.876, 19.697], [-6.764, 1.438, 23.598], [-6.766, 1.436, 21.188], [-6.758, 3.632, 24.683], [-6.75, 3.551, 19.914], [-8.633, 4.69, 23.492], [-8.684, 4.658, 21.027], [-8.64, 6.854, 24.65], [-8.621, 6.837, 19.713], [-10.518, 7.94, 23.497], [-10.472, 7.908, 21.033], [-10.54, 10.091, 24.692], [-10.482, 10.135, 19.919], [-0.012, -0.011, 17.419], [-1.154, 2.498, 17.411], [-2.734, 0.227, 17.42], [-4.306, -2.003, 17.416], [-5.896, -4.228, 17.42], [-2.332, 5.002, 17.42], [-3.9, 2.765, 17.419], [-5.448, 0.483, 17.447], [-7.05, -1.755, 17.42], [-3.475, 7.477, 17.416], [-5.059, 5.266, 17.415], [-6.634, 3.036, 17.447], [-8.252, 0.731, 17.448], [-1.442, -0.666, 15.409], [-2.596, 1.832, 15.409], [-4.183, -0.416, 15.409], [-5.77, -2.665, 15.409], [-7.356, -4.913, 15.409], [-3.75, 4.33, 15.409], [-5.337, 2.082, 15.409], [-6.924, -0.167, 15.409], [-1.01, 4.081, 15.409], [-4.904, 6.829, 15.409], [-6.491, 4.58, 15.409], [-8.077, 2.332, 15.409], [-2.164, 6.579, 15.409], [0.0, 0.0, 13.297], [-1.154, 2.498, 13.297], [-2.741, 0.25, 13.297], [-4.327, -1.999, 13.297], [-5.914, -4.247, 13.297], [-2.308, 4.997, 13.297], [-3.894, 2.748, 13.297], [-5.481, 0.5, 13.297], [-7.068, -1.749, 13.297], [-3.462, 7.495, 13.297], [-5.048, 5.246, 13.297], [-6.635, 2.998, 13.297], [-8.222, 0.75, 13.297], [-1.442, -0.666, 11.17], [-2.596, 1.832, 11.17], [-4.183, -0.416, 11.17], [-5.77, -2.665, 11.17], [-7.356, -4.913, 11.17], [-3.75, 4.33, 11.17], [-5.337, 2.082, 11.17], [-6.924, -0.167, 11.17], [-1.01, 4.081, 11.17], [-4.904, 6.829, 11.17], [-6.491, 4.58, 11.17], [-8.077, 2.332, 11.17], [-2.164, 6.579, 11.17], [0.0, 0.0, 9.064], [-1.154, 2.498, 9.064], [-2.741, 0.25, 9.064], [-4.327, -1.999, 9.064], [-5.914, -4.247, 9.064], [-2.308, 4.997, 9.064], [-3.894, 2.748, 9.064], [-5.481, 0.5, 9.064], [-7.068, -1.749, 9.064], [-3.462, 7.495, 9.064], [-5.048, 5.246, 9.064], [-6.635, 2.998, 9.064], [-8.222, 0.75, 9.064], [-1.442, -0.666, 7.051], [-2.596, 1.832, 7.051], [-4.183, -0.416, 7.051], [-5.77, -2.665, 7.051], [-7.356, -4.913, 7.051], [-3.75, 4.33, 7.051], [-5.337, 2.082, 7.051], [-6.924, -0.167, 7.051], [-1.01, 4.081, 7.051], [-4.904, 6.829, 7.051], [-6.491, 4.58, 7.051], [-8.077, 2.332, 7.051], [-2.164, 6.579, 7.051]]}}], "notes_on_the_results": {"notes": ["the sheet is chemically bound, by over 1 J/m², so mixed states may lie in its gap, and the barriers only say where the free sheet's edges would lie"]}, "run_times": ["starting structure from the learned potential PET-MAD, 2 runs (93 to 106 atoms): 45 to 93 s each on 16 vCPUs (AMD EPYC).", "r²SCAN+rVV10 relaxation in our DFT code (93 atoms): 835 s on 16 vCPUs (AMD EPYC).", "r²SCAN+rVV10 single point in our DFT code, 2 runs (93 to 106 atoms): 202 to 236 s each on 60 vCPUs (Intel Xeon).", "r²SCAN+rVV10 single points on the whole and its two parts in our DFT code (93 atoms): 240 s on 16 vCPUs (AMD EPYC).", "r²SCAN+rVV10 relaxation in our DFT code (106 atoms): 311 s on 60 vCPUs (Intel Xeon).", "r²SCAN+rVV10 single points on the whole and its two parts in our DFT code (106 atoms): 129 s on 60 vCPUs (AMD EPYC)."]}